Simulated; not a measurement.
{"formula": "La4AuO4I3", "space_group": "Amm2", "property": "band gap", "method": {"name": "HSE06, without phonons or spin–orbit coupling, but for the values that name the coupling", "program": "dft", "known_error": "In our tests on 150 semiconductors to which it gave 1 to 4 eV, HSE06 missed the measured gap by 0.3 eV on average, and was up to about 1 eV too narrow in ionic ones."}, "notes": ["HSE06's band edges were sought on its k-mesh, at points where the ground state's bands lie at or near their edges, and where its own levels pointed to a narrower gap. So a place that symmetry doesn't fix is usually taken from those bands, and is only rough.", "The change that spin–orbit coupling makes to the gap is from HSE06 made self-consistent with it.", "In our tests on 16 gaps under 4 eV, HSE06 with the coupling was 0.2 eV narrower than measured on average, and it can be 1 eV narrower in an ionic crystal.", "Coordinates of k are in the reciprocal axes of the conventional cell."], "values": {"band_gap_eV": 3.2, "gap_type": "indirect", "valence_top_at": "near k = (0, 0.33, 1)", "conduction_bottom_at": "zone-boundary point k = (0.5, 0, 0)", "least_direct_gap_eV": 3.39, "least_direct_gap_at": "zone-boundary point k = (0.5, 0, 0)", "band_gap_with_spin_orbit_eV": 3.04, "least_direct_gap_with_spin_orbit_eV": 3.3}, "structure": {"cell": {"a": 4.148, "b": 8.301, "c": 16.846}, "sites": [["La", "2a", 0, 0, 0], ["La", "2a", 0, 0, 0.4945], ["La", "4e", 0.5, 0.2436, 0.6381], ["Au", "2a", 0, 0, 0.7369], ["O", "2b", 0.5, 0, 0.0691], ["O", "2b", 0.5, 0, 0.5626], ["O", "4d", 0, 0.2466, 0.5659], ["I", "2a", 0, 0, 0.2406], ["I", "4e", 0.5, 0.2379, 0.885]], "relaxed_in": "r²SCAN+rVV10", "starting_structure": "a calculated one, made by putting other elements into a structure from the Materials Project or the Crystallography Open Database and relaxing it with the learned potential PET-OMat"}, "ground_state": {"method": "r²SCAN+rVV10", "program": "dft", "energy_above_hull_meV_per_atom": 41, "band_gap_eV": 2.88, "band_gap_with_spin_orbit_eV": 2.71, "magnetic_order": "none"}, "run_times": {"this_property": ["HSE06 single point with band energies, 2 runs (12 atoms): 20 s (12 k-points, bands at 2 k-points) and 47 s (32 k-points, bands at 5 k-points) on 16 vCPUs (Intel Xeon).", "HSE06+SOC single point with band energies (12 atoms, 12 k-points, bands at 2 k-points): 2.3 min on 16 vCPUs (Intel Xeon).", "Together these used 54 vCPU-minutes."]}}